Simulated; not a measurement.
{"formula": "KCl", "space_group": "Pm-3m", "property": "orbital make-up of the electronic states", "method": {"name": "r²SCAN+rVV10, with Löwdin's projections of the states", "program": "our DFT code", "known_error": "In our tests on 61 crystals, our DFT code and VASP agreed within 0.05 eV on a centre and 1 point on a share nine times in ten, but another choice of orbitals often changes a share by 10 to 60% of itself, and typically moves a centre by 0.1 eV, or by 0.3 for an early metal's d and 0.7 for a metal's p."}, "notes": ["Our DFT code projects the states on free atoms' orbitals, made orthogonal by Löwdin's method, and our own script averages over energy, so counts and shares are approximate.", "A shell's centre is the mean energy of the middle 80% of its filled states, over all its element's atoms, and its marks are the means around their 10% and 90% points. Its count includes its share of the bonds, so a formally empty shell has one too.", "Energies are from the valence-band top, and states are counted down to −17 eV. A shell may have gaps between its marks, so its centre is a mean and needn't be a level. Weight in a distant band can pull a mark far out, and the centre too.", "The shares of the highest filled and the lowest empty state are means over any states that are degenerate with them. Those within 0.3 eV can differ, since a flatter band nearby can outweigh that state.", "The remaining notes are on the crystal's structure and ground state.", "A real form can lie above another if it is made at high pressure or temperature. DFT can also misrank two forms, as r²SCAN puts rutile above anatase, and hcp Co above bcc.", "The gap of a halide in r²SCAN+rVV10 is typically 25 to 35% too narrow, by our tests."], "caution": "Some of these results are doubtful; see the notes after them.", "values": {"filled_shells": {"K 3p": {"electrons_per_atom": 6.0, "centre_eV": -11.6, "lower_mark_eV": -11.8, "upper_mark_eV": -11.5}, "Cl 3p": {"electrons_per_atom": 5.8, "centre_eV": -0.9, "lower_mark_eV": -1.5, "upper_mark_eV": -0.2}}, "shares_within_0.3_eV_of_the_valence_band_top_percent": {"Cl 3p": 99, "the rest": 1}, "shares_within_0.3_eV_of_the_conduction_band_bottom_percent": {"Cl 3p": 2, "the rest": 98}, "shares_of_the_highest_filled_state_percent": {"Cl 3p": 100}, "shares_of_the_lowest_empty_state_percent": {"the rest": 100}}, "structure": {"cell": {"a": 3.733}, "sites": [["K", "1a", 0, 0, 0], ["Cl", "1b", 0.5, 0.5, 0.5]], "relaxed_in": "r²SCAN+rVV10", "starting_structure": "a calculated one from the Materials Project"}, "ground_state": {"method": "r²SCAN+rVV10", "program": "our DFT code", "energy_above_hull_meV_per_atom": 30, "magnetic_order": "none"}, "notes_on_the_results": {"notes": ["The highest energy at which K 3p holds most of the states is −11.39 eV, and the next band begins 9.40 eV above that.", "The rest of the states lies in shells that aren't named, such as most elements' outer s, or in no orbital, as between the atoms. At the conduction-band bottom it is so large that the named shells are a poor description. Most metals' empty p shells aren't projected on, so their neighbours' counts and shares take in part of that weight.", "The remaining notes are on the crystal's structure and ground state.", "The crystal lies 30 meV per atom above another structure of this formula, a measured one (COD 9003112) in space group Fm-3m."]}, "run_times": {"this_property": ["Our DFT code, r²SCAN+rVV10 single point with density of states (2 atoms, 7×7×7 k-mesh, 15×15×15 k-mesh for the density of states): 4 s on 4 vCPUs (AMD EPYC)."]}}